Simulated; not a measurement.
{"formula": "Na2AgNbSe4", "space_group": "I-42m", "property": "Bader charges", "method": {"name": "r²SCAN, with Bader's analysis of the density", "program": "our DFT code", "known_error": "In our tests on over 100 crystals, our DFT code's and VASP's mean charges of an element differed by 0.01 e in the median, and by about 0.3 e at most, in perchlorates, where our DFT code's match a calculation with all the electrons."}, "notes": ["A Bader charge is not an oxidation state: in a salt it's usually smaller, and in an alloy it also counts how the atoms share the space.", "Our own script averages the atoms' charges, and gives any maximum of the density on a bond between two like atoms of a non-metal or metalloid to those atoms.", "The remaining notes are on the crystal's structure and ground state.", "r²SCAN puts Cu's and Ag's filled d levels too high, so such a compound's gap is typically 0.6 to 1.1 eV too narrow, and can close."], "structure": {"cell": {"a": 7.683, "c": 6.618}, "sites": [["Na", "4c", 0, 0.5, 0], ["Ag", "2a", 0, 0, 0], ["Nb", "2b", 0, 0, 0.5], ["Se", "8i", 0.1807, 0.1807, 0.2847]], "relaxed_in": "r²SCAN", "starting_structure": "a calculated one from the Alexandria database"}, "values": {"mean_charges_e": {"Na": 0.87, "Ag": 0.31, "Nb": 1.7, "Se": -0.94}, "mean_basin_volumes_Å3": {"Na": 10.5, "Ag": 21.5, "Nb": 15.0, "Se": 34.5}}, "ground_state": {"method": "r²SCAN", "program": "our DFT code", "energy_above_hull_meV_per_atom": 38, "magnetic_order": "none"}, "run_times": {"this_property": ["Our DFT code, r²SCAN single point with Bader charges (8 atoms, 192 k-points): 8 s on 4 vCPUs (AMD EPYC)."]}}